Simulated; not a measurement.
{"step": "CFO* → CO* + F*", "face": "Rh(111)", "about": "Part of a network of reactions for the thermal atomic layer deposition of Rh on itself. The slab was cut from the crystal at rev-vdW-DF2's lattice (a = 3.811 Å), and is 6.6 Å thick, with its lowest 50% of atoms held. In rev-vdW-DF2's tests of this slab with Cl, CO and an adatom, a finer k-mesh than the energies' moved an energy of adsorption by up to 0.01 eV (0.6%), a wider cell (where the site was the same) by 0.04 eV (2.1%), and more held layers by 0.06 eV (3.0%), where the percentages are of those energies' mean size. The clean slab has no moment in rev-vdW-DF2, but r²SCAN+rVV10 has a magnetic state that is 3 meV an atom lower, which isn't used.", "method": "Plane-wave PAW DFT in our DFT code. rev-vdW-DF2 made the structures and vibrations, from starts that learned potentials proposed, and r²SCAN+rVV10, optB88-vdW and RPBE are single points on those structures. optB88-vdW is close kin to rev-vdW-DF2, so their agreement shows little, and RPBE has no dispersion, so it binds large fragments too weakly. A star marks what is adsorbed. Each fragment is alone in its cell on a clean face, where a film that grows is crowded and rough. Energies are electronic, with no zero-point energy unless they say so. The slab is Rh64, with its lowest 32 atoms held, in a cell of 1.01 nm² by 22.5 Å, with a dipole correction. Its k-mesh is 2×2 shifted for structures and 3×3 shifted for energies, which are extrapolated from a Gaussian smearing of 0.2 eV. Each energy had a search for lower electronic states. rev-vdW-DF2's also tested for a magnet, and the other methods have spin only where it found one. Wavenumbers are with the slab held still, so by the reduced mass the stretch of a bond to one of its atoms is too low, by up to about half where that atom is much the lighter. Reactants and products are each at their lowest found, and apart, from runs that aren't among those timed here. Atoms count as bonded within 1.22 times the sum of their covalent radii plus 0.1 Å, and hollows of different stacking aren't told apart.", "search": "The learned potential PET-MAD began 18 scans and 40 guesses with the bonds half made, and refined the lowest, which it also tried at 24 other places. Another learned potential climbed from 32 copies of the lowest tops. DFT tried 3 of the lowest paths, and a lower one may exist. Moves between sites and conformers are taken to be faster than the step. One calculator jumped between all these structures, which is the likely cause of any warning on its trajectory's energy.", "known_errors": ["Against 15 barriers of small molecules on Ru, Rh, Ir and NiAl, derived from measurements (three are those of functionals that match molecular beams, one of them RPBE), the mean absolute error was 0.41 eV (46% of the mean size) in rev-vdW-DF2, 0.50 (55%) in r²SCAN+rVV10, 0.35 (39%) in optB88-vdW and 0.16 (18%) in RPBE. On average rev-vdW-DF2 put the 7 from the gas 0.56 eV (77%) too low, the 5 splittings on the surface 0.29 eV (31%) too low and the 3 recombinations 0.28 eV (22%) too high. In rev-vdW-DF2, 29 differences between them of over 0.2 eV (0.87 on average) were 58% off, and 86% had the right sign. So rev-vdW-DF2 missed our pass mark (0.2 eV and 25%, with differences under 50% off and 85% right in sign). RPBE met it. Trends between faces are barely tested. No measured case had a halogen, a precursor or a large ligand, or was on Mo or a silicide.", "A random 162 steps were searched again on PET-MAD alone, about three times as hard and from another seed. In rev-vdW-DF2 its top was over 0.1 eV lower (about 14% of a typical barrier) in 24, and that much higher in 11. Only 10 of the lower ones were converged saddles that lead to the products, and those were at most 0.5 eV lower.", "As a test of the program alone, VASP made r²SCAN+rVV10 single points on the same structures for 1099 steps of smaller fragments without spin. Its barriers differed from our DFT code's by a mean 0.004 eV (0.6% of their mean size), and by at most 0.03."], "outcome": "The top is a saddle that was converged on DFT's forces, with a negative curvature along its mode. DFT relaxations from its two sides gave the structures before and after it. Those could stop at 0.05 eV/Å, so either may be a shelf and no true minimum. The saddle's mode hardly changes the reacting C–F distance, so it's mainly another motion, such as a turn, a slide or an approach to the slab.", "top_above_the_reactants_eV": {"rev-vdW-DF2": 0.27, "r²SCAN+rVV10": 0.33, "optB88-vdW": 0.23, "RPBE": 0.14, "range": "0.19 eV, 78% of their mean size (0.10 eV without RPBE)"}, "reaction_energy_eV": {"rev-vdW-DF2": -0.79, "r²SCAN+rVV10": -0.91, "optB88-vdW": -0.8, "RPBE": -0.71, "range": "0.20 eV, 25% of their mean size (0.12 eV without RPBE)", "signs": "agree"}, "rates": {"about": "By transition-state theory, at kT/h over the highest in free energy of the top and the two sides, with no tunnelling, diffusion or count of equivalent paths. Where two fragments meet, a constant is per site, and is to be multiplied by both coverages. The adsorbate's atoms vibrate harmonically on a rigid slab, with imaginary modes and those under 50 cm⁻¹ raised to that, which understates the entropy of what is loosely bound.", "°C": [200, 300, 400], "forward": {"rev-vdW-DF2_zero_point_change_to_the_top_eV": -0.03, "rev-vdW-DF2_prefactor_over_the_top_at_300_°C_per_s": "1.2e+13", "log10_rate_constant_per_s": {"rev-vdW-DF2": [10.4, 10.9, 11.3], "r²SCAN+rVV10": [9.8, 10.4, 10.9], "optB88-vdW": [10.9, 11.3, 11.6], "RPBE": [11.9, 12.1, 12.3], "range": [2.1, 1.7, 1.4], "range_without_RPBE": [1.1, 0.9, 0.7]}}, "backward": {"rev-vdW-DF2_zero_point_change_to_the_top_eV": 0.04, "rev-vdW-DF2_prefactor_over_the_top_at_300_°C_per_s": "5.1e+12", "log10_rate_constant_per_s": {"rev-vdW-DF2": [1.0, 3.0, 4.4], "r²SCAN+rVV10": [-0.8, 1.5, 3.2], "optB88-vdW": [1.4, 3.4, 4.7], "RPBE": [3.3, 4.9, 6.1], "range": [4.1, 3.4, 2.9], "range_without_RPBE": [2.2, 1.9, 1.5]}}}, "in_rev-vdW-DF2": {"apart": {"CFO*": "O to 1 Rh; C to 1 Rh", "CO*": "C to 3 Rh", "F*": "F to 3 Rh"}, "along_the_path": {"before": {"eV_against_the_top_on_the_structures_mesh": -0.29, "parting_C2–F3_Å": 1.35, "bonded": "O to 1 Rh; C to 1 Rh"}, "top": {"eV_against_the_top_on_the_structures_mesh": 0.0, "parting_C2–F3_Å": 1.44, "bonded": "C to 1 Rh"}, "after": {"eV_against_the_top_on_the_structures_mesh": -0.83, "parting_C2–F3_Å": 3.02, "bonded": "C to 1 Rh; F to 1 Rh"}}, "at_the_top": {"bonds_to_the_slab_Å": {"C2–Rh(s)": [1.98]}, "own_bonds_Å": {"O1–C2": 1.19, "C2–F3": 1.44}, "bader_charge_e": -0.37, "bader_charges_e": {"O1": -1.11, "C2": 1.32, "F3": -0.59}, "work_function_eV": {"clean": 5.43, "with_it": 6.03}, "d_band_centre_of_the_bonded_atoms_when_clean_eV": -1.77, "largest_move_of_a_slab_atom_Å": 0.12, "wavenumbers_cm-1": "30i 36 51 216 277 480 558 747 1756", "structure_Å": "O1 0.00 0.00 2.95; C2 -0.38 0.72 2.08; F3 -1.06 1.93 2.49; Rh(s) -0.27 0.58 0.12"}}, "run_times": ["a search for a fragment's poses with the learned potential PET-MAD (67 atoms): 314 s on 16 vCPUs (AMD EPYC).", "a search for a step's saddles with the learned potential PET-MAD (67 atoms): 930 s on 16 vCPUs (AMD EPYC).", "rev-vdW-DF2 search for a saddle and its ends in our DFT code, with the learned potential PET-MAD choosing the steps, 2 runs (67 atoms): 300 to 448 s each on 16 vCPUs (AMD EPYC).", "rev-vdW-DF2 relaxation of a slab in our DFT code (64 atoms): 27 s on 16 vCPUs (AMD EPYC).", "rev-vdW-DF2 single point on a slab in our DFT code, with a search for lower electronic states, 3 runs (64 to 67 atoms): 21 to 254 s each on 16 vCPUs (AMD EPYC).", "r²SCAN+rVV10 single point on a slab in our DFT code, with a search for lower electronic states, 2 runs (64 to 67 atoms): 103 to 470 s each on 16 vCPUs (AMD EPYC, Intel Xeon).", "optB88-vdW single point on a slab in our DFT code, with a search for lower electronic states, 2 runs (64 to 67 atoms): 43 to 91 s each on 16 vCPUs (AMD EPYC, Intel Xeon).", "RPBE single point on a slab in our DFT code, with a search for lower electronic states, 2 runs (64 to 67 atoms): 26 to 137 s each on 16 vCPUs (AMD EPYC, Intel Xeon).", "searches for saddles and their ends with a learned potential, and not DFT (67 atoms): 7 s on one shared H100.", "rev-vdW-DF2 force constants of an adsorbate by finite differences in our DFT code (67 atoms): 355 s on 16 vCPUs (Intel Xeon)."]}